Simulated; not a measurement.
{"formula": "C8H18Cl6N10P6", "space_group": "P-1", "property": "electric field gradients and quadrupole couplings", "method": {"name": "r²SCAN+rVV10", "program": "dft", "known_error": "In our tests on 74 crystals, 83 quadrupole couplings of various elements lay typically 10% from the measured ones, and within 25% four times in five, though small ones can be far off."}, "notes": ["The gradients are for atoms at rest. Vzz is the tensor's principal value of largest size. A coupling is the size of eQVzz/h, for the isotope's tabulated quadrupole moment Q (Stone, IAEA, INDC(NDS)-0833, 2021). A site's number counts its element's sites in the structure's order.", "Our tests had no ²H, and no ¹⁴N in a molecule. Where water or a CH₃, NH₃ or NH₄ group turns, a measured coupling is an average, and can be far smaller.", "The remaining notes are on the crystal's structure and ground state.", "In a crystal of molecules, the gap in r²SCAN+rVV10 was typically 35 to 45% narrower than by G₀W₀ in our tests."], "caution": "Some of these results are doubtful; see the notes after them.", "values": {"sites": {"C1": {"Vzz_1e21_V_per_m2": 3.06, "asymmetry": 0.35}, "C2": {"Vzz_1e21_V_per_m2": 0.74, "asymmetry": 0.84}, "C3": {"Vzz_1e21_V_per_m2": 3.33, "asymmetry": 0.08}, "C4": {"Vzz_1e21_V_per_m2": 3.94, "asymmetry": 0.25}, "H1": {"Vzz_1e21_V_per_m2": 2.69, "asymmetry": 0.07, "isotope": "2H", "quadrupole_coupling_size_MHz": 0.186, "highest_NQR_line_MHz": 0.142}, "H2": {"Vzz_1e21_V_per_m2": 2.67, "asymmetry": 0.07, "isotope": "2H", "quadrupole_coupling_size_MHz": 0.184, "highest_NQR_line_MHz": 0.141}, "H3": {"Vzz_1e21_V_per_m2": 2.72, "asymmetry": 0.07, "isotope": "2H", "quadrupole_coupling_size_MHz": 0.188, "highest_NQR_line_MHz": 0.144}, "H4": {"Vzz_1e21_V_per_m2": 2.75, "asymmetry": 0.02, "isotope": "2H", "quadrupole_coupling_size_MHz": 0.19, "highest_NQR_line_MHz": 0.143}, "H5": {"Vzz_1e21_V_per_m2": 2.75, "asymmetry": 0.02, "isotope": "2H", "quadrupole_coupling_size_MHz": 0.19, "highest_NQR_line_MHz": 0.144}, "H6": {"Vzz_1e21_V_per_m2": 2.63, "asymmetry": 0.07, "isotope": "2H", "quadrupole_coupling_size_MHz": 0.182, "highest_NQR_line_MHz": 0.14}, "H7": {"Vzz_1e21_V_per_m2": 2.77, "asymmetry": 0.07, "isotope": "2H", "quadrupole_coupling_size_MHz": 0.192, "highest_NQR_line_MHz": 0.147}, "H8": {"Vzz_1e21_V_per_m2": 2.7, "asymmetry": 0.08, "isotope": "2H", "quadrupole_coupling_size_MHz": 0.186, "highest_NQR_line_MHz": 0.144}, "H9": {"Vzz_1e21_V_per_m2": 2.65, "asymmetry": 0.06, "isotope": "2H", "quadrupole_coupling_size_MHz": 0.183, "highest_NQR_line_MHz": 0.14}, "P1": {"Vzz_1e21_V_per_m2": -6.06, "asymmetry": 0.78}, "P2": {"Vzz_1e21_V_per_m2": 3.38, "asymmetry": 0.89}, "P3": {"Vzz_1e21_V_per_m2": 5.77, "asymmetry": 0.32}, "N1": {"Vzz_1e21_V_per_m2": -10.9, "asymmetry": 0.14, "isotope": "14N", "quadrupole_coupling_size_MHz": 5.37, "highest_NQR_line_MHz": 4.21}, "N2": {"Vzz_1e21_V_per_m2": 5.62, "asymmetry": 0.41, "isotope": "14N", "quadrupole_coupling_size_MHz": 2.78, "highest_NQR_line_MHz": 2.37}, "N3": {"Vzz_1e21_V_per_m2": 5.8, "asymmetry": 0.42, "isotope": "14N", "quadrupole_coupling_size_MHz": 2.87, "highest_NQR_line_MHz": 2.45}, "N4": {"Vzz_1e21_V_per_m2": -9.58, "asymmetry": 0.13, "isotope": "14N", "quadrupole_coupling_size_MHz": 4.73, "highest_NQR_line_MHz": 3.7}, "N5": {"Vzz_1e21_V_per_m2": 5.73, "asymmetry": 0.33, "isotope": "14N", "quadrupole_coupling_size_MHz": 2.83, "highest_NQR_line_MHz": 2.36}, "Cl1": {"Vzz_1e21_V_per_m2": 27.5, "asymmetry": 0.04, "Vzz_axis": "towards a neighbouring P", "isotope": "35Cl", "quadrupole_coupling_size_MHz": 54.4, "highest_NQR_line_MHz": 27.2}, "Cl2": {"Vzz_1e21_V_per_m2": 28.5, "asymmetry": 0.04, "Vzz_axis": "towards a neighbouring P", "isotope": "35Cl", "quadrupole_coupling_size_MHz": 56.3, "highest_NQR_line_MHz": 28.2}, "Cl3": {"Vzz_1e21_V_per_m2": 26.5, "asymmetry": 0.03, "Vzz_axis": "towards a neighbouring P", "isotope": "35Cl", "quadrupole_coupling_size_MHz": 52.3, "highest_NQR_line_MHz": 26.2}}}, "structure": {"cell": {"a": 8.517, "b": 8.727, "c": 9.393, "alpha": 114.57, "beta": 94.56, "gamma": 114.29}, "sites": [["C", "2i", 0.0864, 0.0405, 0.3396], ["C", "2i", 0.1532, 0.0666, 0.1996], ["C", "2i", 0.2107, 0.3805, 0.5606], ["C", "2i", 0.3592, 0.1804, 0.254], ["H", "2i", 0.045, 0.967, 0.6636], ["H", "2i", 0.0712, 0.9055, 0.3296], ["H", "2i", 0.0713, 0.3484, 0.5538], ["H", "2i", 0.1018, 0.1456, 0.1639], ["H", "2i", 0.1029, 0.9247, 0.0919], ["H", "2i", 0.2569, 0.4508, 0.4871], ["H", "2i", 0.2944, 0.4796, 0.688], ["H", "2i", 0.4111, 0.1573, 0.149], ["H", "2i", 0.4068, 0.3349, 0.3237], ["P", "2i", 0.3218, 0.5972, 0.1694], ["P", "2i", 0.3959, 0.183, 0.5415], ["P", "2i", 0.4697, 0.0142, 0.7134], ["N", "2i", 0.214, 0.1988, 0.5019], ["N", "2i", 0.3504, 0.0011, 0.5674], ["N", "2i", 0.3802, 0.7761, 0.1407], ["N", "2i", 0.442, 0.1287, 0.36], ["N", "2i", 0.4477, 0.6122, 0.3123], ["Cl", "2i", 0.0688, 0.5087, 0.1934], ["Cl", "2i", 0.2713, 0.3635, 0.9576], ["Cl", "2i", 0.3, 0.8877, 0.82]], "relaxed_in": "r²SCAN+rVV10", "starting_structure": "a measured one from the Crystallography Open Database"}, "ground_state": {"method": "r²SCAN+rVV10", "program": "dft", "energy_above_hull_meV_per_atom": 158, "magnetic_order": "none"}, "notes_on_the_results": {"notes": ["By Löwdin's projections, Cl1's p orbital along the axis of Vzz holds 1.44 electrons, and the two across it 1.93 each on average; Cl2's p orbital along the axis of Vzz holds 1.43 electrons, and the two across it 1.93 each on average; Cl3's p orbital along the axis of Vzz holds 1.45 electrons, and the two across it 1.93 each on average. These counts move charge from anions to cations, so they compare only between sites with like neighbours, and to about 0.03 electron. In our tests such counts followed large changes of a gradient, but not always those of about 10%.", "Where the asymmetry is near 1, Vzz's sign and axis say little."]}, "run_times": {"this_property": ["r²SCAN+rVV10 single point with electric field gradients (48 atoms, 80 k-points): 35 s on 16 vCPUs (Intel Xeon).", "r²SCAN+rVV10 single point (48 atoms, 80 k-points): 40 s on 16 vCPUs (AMD EPYC).", "Together these used 20 vCPU-minutes."]}}